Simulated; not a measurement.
{"formula": "Fr4RbBr5", "space_group": "Immm", "property": "relaxed structure and formation energy", "method": {"name": "r²SCAN+rVV10", "program": "dft", "known_error": "On compounds with a large volume per atom in our tests, it missed measured formation enthalpies by 0.06 eV per atom and volumes by 1.7% on average."}, "notes": ["A learned potential took the relaxation's first steps, and DFT finished it. No distortion of lower symmetry was looked for, except any that an order of spins or orbitals brings, so the crystal may be unstable against one.", "The values with spin–orbit coupling rest on a further run, with no atom moved. All the others leave it out.", "The hull is built from a list of measured and predicted phases of these elements, in the same method. Most of those were relaxed by a learned potential and then loosely by DFT, which in a few left the potential's cell as it was.", "A label such as Fr1 counts that element's sites, in the structure's order.", "The formation energy is relative to bcc Fr (a calculated form, as the solid has never been made), bcc Rb and solid Br₂.", "Our list of phases has no other structure of this formula, so none was compared.", "Nearly all the compounds of Fr from which the hull is built are copies of like elements' compounds, so a missing competing phase is likelier than usual.", "Francium has no stable isotope, so this crystal is radioactive.", "The gap of a halide in r²SCAN+rVV10 is typically 25 to 35% too narrow, by our tests.", "With spin–orbit coupling a gap in r²SCAN+rVV10 is usually too narrow, so it needn't be nearer the real one than the gap without."], "values": {"formation_energy_eV_per_atom": -1.94, "energy_above_hull_meV_per_atom": 51, "band_gap_eV": 4.38, "gap_is_direct": true, "least_direct_gap_eV": 4.38, "density_g_per_cm3": 4.77, "volume_Å3_per_atom": 47.98, "magnetic_order": "none", "formation_energy_with_spin_orbit_eV_per_atom": -1.94, "band_gap_with_spin_orbit_eV": 4.14, "least_direct_gap_with_spin_orbit_eV": 4.23, "dimensions_of_bonding": 3, "is_polar": false, "nearest_neighbours_Å": {"Rb–Br": 3.46, "Fr–Br": 3.63}, "neighbours": {"Fr1": "6 Br (2 at 3.65, 2 at 3.67 and 2 at 3.71 Å) [FrBr₆ octahedron]", "Fr2": "6 Br (2 at 3.63, 2 at 3.65 and 2 at 3.69 Å) [FrBr₆ octahedron]", "Rb": "6 Br (4 at 3.46 and 2 at 3.64 Å) [RbBr₆ octahedron, angles 85 to 95°]", "Br1": "4 Fr at 3.63 Å and 2 Rb at 3.64 Å", "Br2": "2 Rb at 3.46 Å and 4 Fr (2 at 3.65 and 2 at 3.71 Å)", "Br3": "6 Fr (2 at 3.65, 2 at 3.67 and 2 at 3.69 Å)"}, "lowest_mixture_of_other_formulas": [{"formula": "FrBr", "space_group": "Pm-3m", "share_of_atoms": 0.8, "formation_energy_eV_per_atom": -1.992, "structure_is_by_analogy": true}, {"formula": "RbBr", "space_group": "Pm-3m", "share_of_atoms": 0.2, "formation_energy_eV_per_atom": -1.985, "structure_is_from": "the Materials Project"}], "energy_above_that_mixture_meV_per_atom": 51}, "structure": {"cell": {"a": 5.102, "b": 7.28, "c": 25.835}, "sites": [["Fr", "4i", 0, 0, 0.1945], ["Fr", "4i", 0, 0, 0.3998], ["Rb", "2a", 0, 0, 0], ["Br", "2d", 0.5, 0, 0.5], ["Br", "4j", 0.5, 0, 0.0903], ["Br", "4j", 0.5, 0, 0.2965]], "relaxed_in": "r²SCAN+rVV10", "before_relaxation": {"source": "a guess, made by putting other elements into another crystal's structure, with its cell estimated from like compounds, by learned potentials and a fit to DFT's volumes", "space_group": "Immm", "cell": {"a": 5.215, "b": 7.384, "c": 26.067}, "sites": [["Fr", "4i", 0, 0, 0.1966], ["Fr", "4i", 0, 0, 0.3999], ["Rb", "2a", 0, 0, 0], ["Br", "2d", 0.5, 0, 0.5], ["Br", "4j", 0.5, 0, 0.0937], ["Br", "4j", 0.5, 0, 0.2978]]}}, "notes_on_the_results": {"notes": ["The RbBr in the mixture lies 3 meV per atom below its usual form, which is in space group Fm-3m (COD 9009737).", "The relaxed crystal is itself among the listed phases, one built by analogy with a form of Cs₄RbBr₅.", "No moments survive from a start with parallel spins.", "The band gap is direct, at Γ. The valence bands are as high at the zone-boundary point k = (0, 0, 1), to within 0.01 eV. Here k is in the reciprocal axes of the conventional cell."]}, "run_times": {"relaxation_and_ground_state": ["The learned potential PET-MAD, first guess at the structure, which DFT may not use (10 atoms): 14 s on 4 vCPUs (AMD EPYC).", "r²SCAN+rVV10 single point, 2 runs (10 atoms): 63 s (15 k-points) and 2.4 min (25 k-points, spin-polarised) on 4 vCPUs (Intel Xeon).", "r²SCAN+rVV10 relaxation (10 atoms, 25 k-points, 8 steps): 4.8 min on 4 vCPUs (Intel Xeon).", "r²SCAN+rVV10 relaxation (10 atoms, 80 k-points, 2 steps): 20 s on 16 vCPUs (AMD EPYC).", "r²SCAN+rVV10 single point with band energies (10 atoms, 25 k-points, bands at 36 k-points): 26 s on 16 vCPUs (Intel Xeon).", "r²SCAN+rVV10 single point with band energies (10 atoms, 25 k-points, bands at 14 k-points): 76 s on 4 vCPUs (Intel Xeon).", "r²SCAN+rVV10+SOC single point with band energies, 2 runs (10 atoms, 15 k-points): 80 s (bands at 10 k-points) and 3.5 min (with a search for the band edges over many further k-points) on 16 vCPUs.", "Together these used 2.1 vCPU-hours."]}}